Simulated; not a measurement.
{"formula": "V", "space_group": "Fd-3m", "property": "Bader charges", "method": {"name": "r²SCAN, with Bader's analysis of the density", "program": "our DFT code", "known_error": "In our tests on over 100 crystals, our DFT code's and VASP's mean charges of an element differed by 0.01 e in the median, and by about 0.3 e at most, in perchlorates, where our DFT code's match a calculation with all the electrons."}, "notes": ["Sites are numbered by element in the order of the structure's list, and are given only where an element's atoms differ by 0.05 e or more.", "A Bader charge is not an oxidation state: in a salt it's usually smaller, and in an alloy it also counts how the atoms share the space.", "Our own script averages the atoms' charges, and gives any maximum of the density on a bond between two like atoms of a non-metal or metalloid to those atoms.", "Electrons between the atoms, as in an electride, count as an atom's unless the density has a maximum there.", "The remaining notes are on the crystal's structure and ground state.", "r²SCAN can give a metal moments that are too large, or that the real one lacks, and can choose the wrong order."], "caution": "The crystal's structure or ground state is in some doubt; see the notes after the results.", "structure": {"origin_choice": 2, "cell": {"a": 6.912}, "sites": [["V", "8a", 0.125, 0.125, 0.125], ["V", "16d", 0.5, 0.5, 0.5]], "relaxed_in": "r²SCAN", "starting_structure": "a calculated one from the Alexandria database"}, "values": {"mean_charges_e": {"V": 0.0}, "charges_of_unlike_sites_e": {"V1": 0.51, "V2": -0.25}, "mean_basin_volumes_Å3": {"V": 13.8}}, "ground_state": {"method": "r²SCAN", "program": "our DFT code", "energy_above_hull_meV_per_atom": 107, "magnetic_order": "antiferromagnetic"}, "notes_on_the_results": {"notes": ["The remaining notes are on the crystal's structure and ground state.", "Another structure of this formula, a measured one (COD 4302557) in space group Im-3m, lies 107 meV per atom below the crystal."]}, "run_times": {"this_property": ["Our DFT code, r²SCAN single point with Bader charges (6 atoms, 10×10×10 k-mesh, spin-polarised): 76 s on 4 vCPUs (AMD EPYC)."]}}